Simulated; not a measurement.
{"fragment": "CH3CH2CH2C", "formula": "C4H7", "face": "C54-TiSi₂(111)", "about": "Part of a network of reactions for the thermal atomic layer deposition of TiSi2 on itself. The slab was cut from the crystal at rev-vdW-DF2's lattice (a = 4.805, b = 8.267, c = 8.541 Å), and is 6.9 Å thick, with its lowest 42% of atoms held and Si outermost. In rev-vdW-DF2 it had the lowest surface energy of 26 endings of 9 low-index faces that aren't polar, each in its smallest cell, at chemical potentials midway between those of the film's equilibria with its two neighbouring solids. In rev-vdW-DF2's tests of this slab with Cl, CO and an adatom, a finer k-mesh than the energies' moved an energy of adsorption by up to 0.01 eV (1.1%), a wider cell (where the site was the same) by 0.006 eV (0.5%), and more held layers by 0.04 eV (3.5%), where the percentages are of those energies' mean size. The film is taken to be this form of the crystal, though it may grow in another, or be amorphous.", "method": "Plane-wave PAW DFT. rev-vdW-DF2 made the structures and vibrations, from starts that learned potentials proposed, and r²SCAN+rVV10, optB88-vdW and RPBE are single points on those structures. optB88-vdW is close kin to rev-vdW-DF2, so their agreement shows little, and RPBE has no dispersion, so it binds large fragments too weakly. A star marks what is adsorbed. Each fragment is alone in its cell on a clean face, where a film that grows is crowded and rough. Energies are electronic, with no zero-point energy unless they say so. The slab is Ti24Si48, with its lowest 30 atoms held, in a cell of 1.36 nm² by 25 Å, with a dipole correction. Its k-mesh is 2×2 shifted for structures and 3×3 for energies, which are extrapolated from a Gaussian smearing of 0.2 eV. Each energy had a search for lower electronic states. rev-vdW-DF2's also tested for a magnet, and the other methods have spin only where it found one. Free molecules and solids were relaxed in rev-vdW-DF2 too, in cells and meshes of their own, and each method has one cutoff for them and the slab. Atoms count as bonded within 1.22 times the sum of their covalent radii plus 0.1 Å, and hollows of different stacking aren't told apart. Wavenumbers are with the slab held still, so by the reduced mass the stretch of a bond to one of its atoms is too low, by up to about half where that atom is much the lighter.", "search": "The learned potential PET-MAD relaxed 112 starts, which were made by docking it at random sites. It then tried 64 changes to the lowest. Another learned potential relaxed 144 more starts. DFT relaxed 5 of the proposed structures.", "known_errors": ["Against 9 binding energies of H, O and small molecules on Ru, Rh and Ir, derived from measurements, the mean absolute error was 0.33 eV (29% of the mean size) in rev-vdW-DF2, 0.49 (43%) in r²SCAN+rVV10, 0.33 (29%) in optB88-vdW and 0.29 (25%) in RPBE. In rev-vdW-DF2, all of them were too strong. RPBE's error is mostly that of NH₃ and two alkanes, which it binds too weakly or not at all. In rev-vdW-DF2, 7 differences between them of over 0.2 eV (0.61 on average) were 25% off, and 100% had the right sign. So rev-vdW-DF2 missed our pass mark (0.2 eV and 25%, with differences under 50% off and 85% right in sign). Trends between faces are barely tested. No measured case had a halogen, a precursor or a large ligand, or was on Mo or a compound.", "A random 75 early fragments were searched again, about three times as hard and from another seed. In rev-vdW-DF2 that found a state over 0.1 eV lower (3% of a mean formation energy) in 6 of them, by at most 0.8 eV. The larger ones among them had had about 50 to 65 starts on PET-MAD, where later ones have 112."], "first_starts_that_became_something_else_on_PET-MAD": {"CH3CH2CCH* + H*": 1}, "formation_energy_eV": {"reaction": "4 CH4(g) → CH3CH2CH2C* + 4.5 H2(g)", "rev-vdW-DF2": 2.94, "r²SCAN+rVV10": 3.36, "optB88-vdW": 2.95, "RPBE": 4.19, "range": "1.25 eV, 37% of their mean size (0.42 eV without RPBE)", "signs": "agree"}, "in_rev-vdW-DF2": {"bonded": "C to 2 Si and 2 Ti", "bonds_to_the_slab_Å": {"C1–Si(s)": [1.89, 1.92], "C1–Ti(s)": [2.24, 2.39]}, "own_bonds_Å": {"C1–C2": 1.55, "C2–C5": 1.53, "C5–C8": 1.53}, "bader_charge_e": -1.72, "bader_charges_e": {"C1": -1.76, "C2": 0.04, "C5": 0.05, "C8": 0.03}, "work_function_eV": {"clean": 4.68, "with_it": 4.46}, "d_band_centre_of_the_bonded_atoms_when_clean_eV": 1.08, "largest_move_of_a_slab_atom_Å": 0.26, "wavenumbers_cm-1": "42 53 100 158 206 241 258 372 497 625 719 848 868 962 1028 1069 1074 1209 1250 1270 1315 1364 1408 1427 1448 1453 2838 2860 2900 2939 2941 2999 3010", "poses_and_their_eV_above_it_on_the_structures_mesh": [["C to 2 Si and 2 Ti", 0.0], ["C to 2 Si and 1 Ti", 0.04], ["C to 2 Si and 1 Ti", 0.08], ["C to 2 Si and 1 Ti", 0.11]], "structure_Å": "C1 0.00 0.00 0.28; C2 0.40 -0.12 1.77; H3 1.47 -0.41 1.84; H4 0.35 0.87 2.27; C5 -0.45 -1.11 2.57; H6 -0.39 -2.10 2.09; H7 -1.51 -0.80 2.50; C8 -0.01 -1.21 4.03; H9 1.04 -1.54 4.10; H10 -0.09 -0.23 4.53; H11 -0.63 -1.92 4.58; Ti(s) 1.21 0.62 -1.69; Ti(s) -1.85 -0.13 -0.97; Si(s) 0.17 -1.63 -0.67; Si(s) -0.45 1.85 0.08"}, "run_times": ["a search for a fragment's poses with the learned potential PET-MAD (83 atoms): 743 s on 16 vCPUs (AMD EPYC).", "relaxations with a learned potential, and not DFT (83 atoms): 13 s on one shared H100.", "rev-vdW-DF2 relaxation of a slab, 6 runs (72 to 83 atoms): 25 to 197 s each on 16 vCPUs (AMD EPYC).", "rev-vdW-DF2 single point on a slab, with a search for lower electronic states, 3 runs (72 to 83 atoms): 14 to 272 s each on 16 vCPUs (AMD EPYC).", "r²SCAN+rVV10 single point on a slab, with a search for lower electronic states, 2 runs (72 to 83 atoms): 85 to 120 s each on 16 vCPUs (AMD EPYC).", "optB88-vdW single point on a slab, with a search for lower electronic states, 2 runs (72 to 83 atoms): 27 to 49 s each on 16 vCPUs (AMD EPYC).", "RPBE single point on a slab, with a search for lower electronic states, 2 runs (72 to 83 atoms): 19 to 39 s each on 16 vCPUs (AMD EPYC).", "rev-vdW-DF2 force constants of an adsorbate by finite differences in the DFT code, 2 runs (83 atoms): 449 to 597 s each on 16 vCPUs (AMD EPYC)."]}